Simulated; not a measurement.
{"formula": "Sr3Mn2AlO9", "space_group": "P-3m1", "property": "magnetic ground state among collinear orders", "method": {"name": "r²SCAN+U (U = 1.7 eV on Mn)", "program": "dft", "known_error": "On oxides and halides with a U in our tests, it told rightly whether a magnet has a net moment or is an antiferromagnet in 158 of 184, missed measured ordered moments by 0.3 μB on average, and gave an order to 10 of 11 that really have none. Its competing phases and elements may have used any of our builds. Put on one zero, their energies agreed within 0.13 meV per atom in nine of ten, but about one magnetic run in fifty ended in another state."}, "notes": ["The moments are spins alone, and a site's is that within a sphere whose radius is about 0.4 of its atom's shortest bond.", "A label such as O2 counts that element's sites, in the structure's order."], "caution": "Some of these results are doubtful; see the notes after them.", "values": {"magnetic_order": "antiferromagnetic", "kind_of_order_is_decided_in_this_method": false, "net_moment_μB_per_formula_unit": 0.0, "site_moments_μB": {"Mn": [2.5, -2.5], "O2": [0.12, -0.12]}, "list_of_orders": [{"order": "parallel spins", "energy_meV_per_magnetic_atom": 0}, {"order": "the ground state's order (spins opposed in all of the Mn–Mn pairs at 3.85 Å and none at 5.31 Å)", "energy_meV_per_magnetic_atom": 7.3}, {"order": "spins opposed in 1/6 of the Mn–Mn pairs at 3.85 Å and 1/3 at 5.31 Å", "energy_meV_per_magnetic_atom": 7.9}, {"order": "spins opposed in 1/3 of the Mn–Mn pairs at 3.85 Å and 2/3 at 5.31 Å", "energy_meV_per_magnetic_atom": 13.7}]}, "structure": {"cell": {"a": 5.372, "c": 6.589}, "sites": [["Sr", "1a", 0, 0, 0], ["Sr", "2d", "1/3", "2/3", 0.3316], ["Mn", "2d", "1/3", "2/3", 0.8295], ["Al", "1b", 0, 0, 0.5], ["O", "3e", 0.5, 0, 0], ["O", "6i", 0.1673, 0.8327, 0.6669]], "relaxed_in": "r²SCAN+U (U = 1.7 eV on Mn)", "starting_structure": "a calculated one from the Alexandria database"}, "ground_state": {"method": "r²SCAN+U", "program": "dft", "energy_above_hull_meV_per_atom": 38}, "notes_on_the_results": {"notes": ["By their coarse meshes of k-points, the list's energies can be several meV off.", "The magnetic order is undecided, since the lowest states are too close to rank with confidence. One of them has a net moment of 7.0 μB per formula unit, and the values are for another. Spins are opposed in all of the Mn–Mn pairs at 3.83 Å and in none at 5.34 Å. The spins form (001) layers 2.2 to 4.3 Å apart, two up and two down. The pairs that O bridges at over 140° are Mn–O–Mn at 3.83 Å (180°), all opposed.", "This is the lowest state found from 15 collinear starts. The list's distances and energies, per Mn, are from rougher runs with fewer k-points, on the structure relaxed from parallel spins. With the two compared states relaxed and with the full k-points, this state lies 3.1 meV per Mn below parallel spins. The list leaves out further states, from +14.9 up.", "The electrons with a U may settle in several states, and this is the lowest that a search found in this cell.", "The ground state's Fermi level lies about 0.2 eV below a gap of about 1.5 eV, with 2 holes between them for every 30 atoms.", "The crystal comes out as a metal with its U, which suits insulators: a U favours moments, and an order of charges or orbitals that would open a gap can be missed."]}}